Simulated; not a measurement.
{"material": "amorphous SiO₂/largely crystalline HfO₂ with an oxide layer of 50% Ba and 50% Nd", "family": "dipole layers between amorphous silica and largely crystalline hafnia", "design": {"dopant": "Ba", "codopant": "Nd", "share": 50}, "added_cations_1e14_per_cm2": {"Ba": 3.63, "Nd": 3.63}, "method": "Learned potentials made this structure. NEP89 quenched the two films, and PET-MAD relaxed them, and then, with every mass set to 25 u, melted the middle of the stack at 5000 K, held it at 3200 K for 4.5 ps, cooled it to 1400 K in 9 ps and then to 100 K, and relaxed it. r²SCAN in our DFT code at 500 eV (PAW, Γ point, dipole correction) then relaxed it for up to 12 steps, towards 0.12 eV/Å. Atoms tagged 0 stayed where the potentials put them, and those tagged 2 moved as one body. The undoped stacks' and crystalline oxides' values were calculated beforehand in our DFT code, with the same PAW files. A threshold shift is the vacuum step of a blank, which is the same stack with a layer of HfO₂, less this stack's. The learned potential is poor for open 4f shells, so it melted La in place of Nd, and only the DFT relaxation tells the two apart. There Nd is trivalent, with its 4f electrons held in the core, so their levels are left out of the gap.", "check_against_measurements": "This method missed its check: for six elements, differences between mean shifts were 0.32 V off, where 0.25 was allowed and predicting no change gives 0.44. That supports a large change's direction, and not its size. The other quantities are unchecked. No measured shift was compared for Ba. No measured shift was compared for Nd.", "limits": "There is no silicon channel, gate metal or fixed charge, and the layer was put at the interface by hand. The potentials have no explicit long-range electrostatics. PET-MAD's energies favour large dipoles more than r²SCAN's do, so it probably exaggerates differences between layers. The slab's free faces can set its gap. The melt's height is fixed by an assumed volume for each oxide, which the added thickness mostly repeats.", "note": "This is one small glass. Its step scatters from glass to glass by 0.6 to 1.2 V, depending on the layer, so only the mean of many is a prediction. A state's shares are as our DFT code divides it among the atoms, and another division would give other shares.", "caution": "Some of these results are doubtful; see the notes after them.", "zero_of_the_shifts": "The blank only adds HfO₂ to HfO₂, which should shift nothing, yet its vacuum step lies 0.26 ± 0.05 V from that of the stack with no layer, for an unknown cause. So the zero of these shifts is unsure by about that much, and those from the blank were mostly more negative than the measured ones.", "threshold_shift_of_all_cells_V": {"mean": -1.04, "standard_error": 0.076, "cells": 128, "mean_from_the_stack_with_no_layer": -0.775}, "r2SCAN": {"vacuum_step_hafnia_less_silica_eV": -0.371, "slab_gap_eV": 3.869, "highest_filled_state_shares": {"Si": 0.0, "O": 0.94, "Hf": 0.04, "Ba": 0.02, "Nd": 0.0}, "lowest_empty_state_shares": {"Si": 0.04, "O": 0.53, "Hf": 0.06, "Ba": 0.3, "Nd": 0.07}, "threshold_shift_V": -1.033, "largest_force_left_eV_per_angstrom": 0.057, "dopants": {"Ba": {"effective_coordination_number": 5.98, "oxygen_bond_angstrom": 2.691, "share_of_its_oxygens_on_Si": 0.35, "share_of_its_oxygens_on_Hf": 0.65}, "Nd": {"effective_coordination_number": 4.56, "oxygen_bond_angstrom": 2.319, "share_of_its_oxygens_on_Si": 0.44, "share_of_its_oxygens_on_Hf": 0.56}}, "Si_O_Si_bridges": 44, "oxygens_on_one_Si": 8, "O_O_bonds": 0}, "structure_from_the_learned_potentials": {"cell_angstrom": [10.5, 10.5, 29.0], "elements": "Si O Si O O Si Si O Si O O O O Si O Si O O O O Si O Si O O Si Si Si O O O O Si O O Si O O O Si O O O Si O Si O O O O O O O Si Si O O O O O O O Si Si Si O Si O O Si O O O Hf O O O Hf Hf O Hf O O O O O O O O O O Hf O O O Hf O O O Hf O O O O O Hf O O O Hf O Hf O Hf Hf O Hf O O O O O Hf Hf O Hf Hf O O O Hf O Hf Hf O O Hf O O O Hf O Hf Hf O O O Ba Ba O Ba O O Ba O O O O Nd Nd Nd Nd", "tags": "000011000110111111111010000111101010110101001101010011001110000000001100122111212212122122211111112122112221221221221211122211112212211221222111111111111111111111", "positions_angstrom": [[4.75, 7.036, 8.447], [2.42, 5.132, 5.702], [0.911, 1.338, 5.966], [9.968, 1.146, 5.197], [8.015, 9.412, 10.255], [7.716, 6.093, 8.927], [4.015, 5.354, 6.079], [6.361, 6.863, 8.657], [9.177, 10.267, 5.63], [0.117, 8.678, 9.754], [5.144, 0.575, 12.002], [8.077, 5.046, 7.8], [1.668, 3.859, 12.378], [4.04, 0.799, 10.824], [7.748, 5.456, 10.43], [4.592, 10.438, 13.438], [2.807, 4.621, 10.133], [3.021, 0.408, 13.561], [4.567, 0.841, 9.292], [2.428, 8.301, 9.027], [1.48, 4.653, 9.209], [4.184, 5.686, 7.688], [3.134, 8.32, 10.479], [8.884, 2.545, 7.912], [4.571, 6.675, 5.291], [6.017, 2.934, 6.054], [1.333, 4.062, 6.295], [8.173, 0.512, 10.444], [2.538, 7.552, 11.739], [4.572, 8.813, 13.417], [3.132, 9.922, 10.886], [9.097, 10.41, 7.27], [0.176, 3.786, 11.728], [2.568, 8.235, 5.31], [3.253, 2.19, 11.111], [8.727, 3.839, 6.939], [8.422, 1.829, 14.543], [7.038, 1.237, 9.568], [7.56, 3.459, 5.85], [9.11, 8.254, 10.13], [10.188, 4.301, 6.302], [9.106, 7.457, 11.542], [1.618, 2.688, 5.46], [0.97, 7.788, 8.663], [0.935, 6.164, 8.921], [9.197, 1.273, 13.231], [4.386, 8.223, 7.387], [10.271, 0.157, 13.659], [6.209, 0.022, 7.306], [9.609, 0.884, 9.742], [0.701, 8.116, 7.128], [10.209, 9.089, 5.11], [0.333, 3.849, 10.106], [3.096, 3.776, 11.507], [6.171, 10.5, 5.676], [0.667, 1.459, 7.566], [8.817, 7.268, 8.89], [9.747, 5.05, 12.19], [4.477, 7.483, 10.018], [5.818, 1.536, 5.215], [7.659, 10.104, 5.1], [1.819, 3.884, 7.816], [4.148, 8.184, 5.764], [5.887, 1.155, 8.416], [1.2, 8.951, 5.824], [4.926, 4.071, 5.662], [9.696, 1.158, 8.156], [5.078, 9.391, 5.175], [7.419, 5.98, 13.021], [8.45, 5.987, 11.806], [1.77, 10.483, 5.836], [5.759, 2.565, 7.625], [7.121, 4.465, 16.732], [4.311, 2.487, 23.475], [0.311, 9.491, 21.887], [6.653, 4.128, 20.115], [4.366, 4.864, 18.857], [4.564, 9.284, 19.988], [6.977, 7.737, 22.373], [4.642, 2.001, 17.972], [4.314, 5.986, 23.474], [3.168, 0.738, 23.897], [9.505, 4.22, 20.07], [5.61, 7.736, 23.845], [4.556, 3.675, 15.679], [0.313, 5.989, 21.887], [5.562, 9.49, 21.889], [6.709, 7.923, 20.279], [0.358, 4.237, 23.842], [8.087, 2.487, 22.084], [8.09, 5.988, 22.082], [4.72, 5.329, 16.738], [2.89, 6.256, 17.17], [9.817, 6.413, 15.844], [1.837, 2.701, 18.175], [5.896, 6.113, 19.673], [6.939, 0.645, 20.321], [1.385, 0.888, 20.105], [8.418, 4.237, 23.895], [9.957, 6.245, 19.938], [5.559, 2.488, 21.888], [3.17, 7.738, 23.896], [9.748, 2.905, 17.866], [1.409, 7.49, 20.266], [0.308, 2.486, 21.884], [9.563, 2.486, 23.472], [3.167, 4.238, 23.9], [4.103, 7.232, 19.917], [5.609, 4.236, 23.844], [9.566, 9.486, 23.475], [5.707, 9.629, 18.489], [9.562, 5.986, 23.472], [0.361, 0.738, 23.844], [8.158, 3.918, 18.494], [1.726, 4.238, 22.371], [2.84, 9.488, 22.085], [0.624, 9.39, 19.604], [5.562, 5.987, 21.887], [8.044, 9.234, 17.304], [9.555, 0.14, 19.167], [1.725, 4.342, 20.268], [8.42, 0.739, 23.899], [4.313, 9.488, 23.474], [6.976, 0.737, 22.374], [7.17, 2.187, 18.289], [7.823, 9.542, 19.266], [0.97, 7.119, 16.64], [2.778, 9.489, 18.986], [2.837, 2.488, 22.086], [2.84, 5.986, 22.085], [2.909, 1.068, 18.48], [5.61, 0.739, 23.846], [1.726, 0.737, 22.37], [2.63, 5.919, 19.281], [9.362, 8.175, 19.857], [8.088, 9.488, 22.091], [1.728, 7.737, 22.371], [4.202, 0.826, 20.192], [8.419, 7.735, 23.899], [0.36, 7.739, 23.843], [6.975, 4.237, 22.371], [1.859, 7.978, 15.077], [5.708, 2.133, 19.713], [0.46, 2.786, 19.575], [8.14, 6.024, 18.796], [5.779, 6.772, 17.785], [5.34, 0.474, 14.759], [2.504, 2.4, 15.052], [4.109, 8.93, 16.351], [9.989, 2.566, 12.523], [8.798, 4.386, 14.675], [0.53, 8.721, 17.65], [8.188, 0.847, 12.01], [9.953, 0.439, 16.603], [0.666, 5.94, 18.387], [5.288, 6.521, 15.225], [2.455, 0.476, 16.641], [4.22, 4.442, 12.391], [6.173, 2.084, 16.18], [4.985, 6.541, 12.979], [1.597, 9.148, 13.214], [7.715, 7.125, 16.651]]}, "structure_after_r2SCAN": {"cell_angstrom": [10.5, 10.5, 29.0], "elements": "Si O Si O O Si Si O Si O O O O Si O Si O O O O Si O Si O O Si Si Si O O O O Si O O Si O O O Si O O O Si O Si O O O O O O O Si Si O O O O O O O Si Si Si O Si O O Si O O O Hf O O O Hf Hf O Hf O O O O O O O O O O Hf O O O Hf O O O Hf O O O O O Hf O O O Hf O Hf O Hf Hf O Hf O O O O O Hf Hf O Hf Hf O O O Hf O Hf Hf O O Hf O O O Hf O Hf Hf O O O Ba Ba O Ba O O Ba O O O O Nd Nd Nd Nd", "tags": "000011000110111111111010000111101010110101001101010011001110000000001100122111212212122122211111112122112221221221221211122211112212211221222111111111111111111111", "positions_angstrom": [[4.75, 7.036, 8.447], [2.42, 5.132, 5.702], [0.911, 1.338, 5.966], [9.968, 1.146, 5.197], [7.992, 9.389, 10.18], [7.712, 6.083, 8.929], [4.015, 5.354, 6.079], [6.361, 6.863, 8.657], [9.177, 10.267, 5.63], [0.104, 8.674, 9.739], [5.2, 0.551, 11.909], [8.077, 5.046, 7.8], [1.677, 3.848, 12.342], [4.047, 0.81, 10.795], [7.738, 5.441, 10.427], [4.687, 10.39, 13.352], [2.816, 4.626, 10.109], [3.158, 0.443, 13.561], [4.551, 0.842, 9.252], [2.421, 8.354, 8.972], [1.488, 4.659, 9.202], [4.184, 5.686, 7.688], [3.093, 8.348, 10.441], [8.884, 2.545, 7.912], [4.571, 6.675, 5.291], [6.017, 2.934, 6.054], [1.333, 4.062, 6.295], [8.161, 0.48, 10.407], [2.382, 7.587, 11.629], [4.538, 8.77, 13.211], [3.114, 9.95, 10.856], [9.097, 10.41, 7.27], [0.191, 3.764, 11.683], [2.568, 8.235, 5.31], [3.289, 2.211, 11.094], [8.727, 3.839, 6.939], [8.472, 1.712, 14.464], [7.038, 1.242, 9.554], [7.56, 3.459, 5.85], [9.101, 8.24, 10.104], [10.188, 4.301, 6.302], [9.064, 7.452, 11.518], [1.618, 2.688, 5.46], [0.97, 7.788, 8.663], [0.95, 6.167, 8.904], [9.241, 1.196, 13.139], [4.386, 8.223, 7.387], [10.357, 0.1, 13.498], [6.209, 0.022, 7.306], [9.606, 0.866, 9.734], [0.701, 8.116, 7.128], [10.209, 9.089, 5.11], [0.337, 3.84, 10.065], [3.117, 3.794, 11.488], [6.171, 10.5, 5.676], [0.667, 1.459, 7.566], [8.823, 7.242, 8.873], [9.765, 5.03, 12.149], [4.439, 7.486, 10.007], [5.818, 1.536, 5.215], [7.659, 10.104, 5.1], [1.819, 3.884, 7.816], [4.148, 8.184, 5.764], [5.887, 1.155, 8.416], [1.2, 8.951, 5.824], [4.926, 4.071, 5.662], [9.696, 1.158, 8.156], [5.078, 9.391, 5.175], [7.438, 5.947, 13.018], [8.464, 5.966, 11.799], [1.77, 10.483, 5.836], [5.759, 2.565, 7.625], [7.136, 4.319, 16.454], [4.361, 2.324, 23.23], [0.361, 9.327, 21.642], [6.688, 3.956, 19.848], [4.392, 4.714, 18.598], [4.572, 9.12, 19.79], [7.027, 7.573, 22.128], [4.67, 1.826, 17.726], [4.364, 5.822, 23.229], [3.218, 0.574, 23.652], [9.526, 4.052, 19.812], [5.66, 7.572, 23.6], [4.479, 3.574, 15.486], [0.363, 5.826, 21.642], [5.612, 9.326, 21.644], [6.754, 7.739, 20.051], [0.408, 4.073, 23.597], [8.137, 2.323, 21.839], [8.14, 5.824, 21.837], [4.708, 5.224, 16.538], [2.907, 6.144, 16.935], [9.814, 6.357, 15.623], [1.892, 2.577, 17.925], [5.929, 5.955, 19.441], [7.005, 0.488, 20.075], [1.402, 0.754, 19.845], [8.468, 4.074, 23.65], [9.979, 6.085, 19.697], [5.609, 2.325, 21.643], [3.22, 7.574, 23.651], [9.798, 2.814, 17.557], [1.444, 7.324, 20.018], [0.358, 2.322, 21.639], [9.613, 2.322, 23.226], [3.217, 4.074, 23.655], [4.137, 7.064, 19.699], [5.659, 4.073, 23.599], [9.616, 9.323, 23.23], [5.722, 9.478, 18.306], [9.612, 5.822, 23.227], [0.411, 0.575, 23.599], [8.181, 3.77, 18.238], [1.776, 4.074, 22.126], [2.89, 9.325, 21.84], [0.644, 9.237, 19.379], [5.612, 5.823, 21.642], [8.055, 8.98, 17.099], [9.561, -0.031, 18.936], [1.752, 4.192, 20.02], [8.47, 0.576, 23.654], [4.363, 9.324, 23.229], [7.026, 0.574, 22.128], [7.212, 2.024, 17.993], [7.843, 9.34, 19.044], [0.974, 7.022, 16.429], [2.807, 9.332, 18.778], [2.887, 2.325, 21.841], [2.89, 5.823, 21.84], [2.938, 0.912, 18.28], [5.66, 0.575, 23.601], [1.776, 0.573, 22.125], [2.651, 5.773, 19.047], [9.398, 8.008, 19.658], [8.138, 9.324, 21.846], [1.778, 7.574, 22.126], [4.241, 0.676, 19.974], [8.469, 7.571, 23.654], [0.41, 7.575, 23.598], [7.025, 4.074, 22.126], [1.899, 7.91, 14.921], [5.768, 1.944, 19.455], [0.496, 2.654, 19.31], [8.179, 5.87, 18.508], [5.785, 6.647, 17.579], [5.57, 0.272, 14.634], [2.328, 2.373, 15.121], [4.184, 8.816, 16.202], [9.987, 2.53, 12.443], [8.989, 4.213, 14.632], [0.544, 8.606, 17.441], [8.182, 0.776, 11.973], [9.854, 0.238, 16.398], [0.692, 5.795, 18.14], [5.363, 6.465, 15.061], [2.45, 0.32, 16.463], [4.255, 4.5, 12.316], [6.137, 2.061, 15.949], [5.109, 6.528, 12.876], [1.743, 9.203, 13.16], [7.664, 6.934, 16.359]]}, "notes_on_the_results": {"known_limit": "Where our DFT code holds a lanthanide's 4f shell in the core, it uses pslibrary's PAW files with an added f projector. That projector was set by agreement with VASP, so a repeat in VASP isn't wholly independent. "}, "run_times": ["melt and quench of 2 cells with the learned potential PET-MAD, 64 runs (162 atoms): 2,136 to 4,537 s each on 4 vCPUs (AMD EPYC, Intel Xeon).", "r²SCAN relaxation in our DFT code, 128 runs (162 atoms): 134 to 1,223 s each on 16 vCPUs (AMD EPYC, Intel Xeon).", "HSE06 single point in our DFT code, 4 runs (162 atoms): 414 to 756 s each on 16 vCPUs (AMD EPYC, Intel Xeon)."]}